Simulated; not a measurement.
{"formula": "Mo3CrRh6", "space_group": "P2_1/m", "property": "Bader charges", "method": {"name": "r²SCAN, with Bader's analysis of the density", "program": "our DFT code", "known_error": "In our tests on over 100 crystals, our DFT code's and VASP's mean charges of an element differed by 0.01 e in the median, and by about 0.3 e at most, in perchlorates, where our DFT code's match a calculation with all the electrons."}, "notes": ["Sites are numbered by element in the order of the structure's list, and are given only where an element's atoms differ by 0.05 e or more.", "A Bader charge is not an oxidation state: in a salt it's usually smaller, and in an alloy it also counts how the atoms share the space.", "Our own script averages the atoms' charges, and gives any maximum of the density on a bond between two like atoms of a non-metal or metalloid to those atoms.", "Electrons between the atoms, as in an electride, count as an atom's unless the density has a maximum there.", "The remaining notes are on the crystal's structure and ground state.", "r²SCAN puts the magnetic metals Cr, Fe and Co too low in energy beside many of their compounds, so one that has been made can seem unstable, most of all where that element is among its competing phases.", "r²SCAN can give a metal moments that are too large, or that the real one lacks, and can choose the wrong order."], "caution": "The crystal's structure or ground state is in some doubt; see the notes after the results.", "structure": {"cell": {"a": 7.237, "b": 4.351, "c": 9.447, "beta": 108.65}, "sites": [["Mo", "2e", 0.1003, 0.25, 0.2336], ["Mo", "2e", 0.2974, 0.25, 0.0322], ["Mo", "2e", 0.6924, 0.25, 0.6313], ["Cr", "2e", 0.9007, 0.25, 0.431], ["Rh", "2e", 0.0956, 0.25, 0.7286], ["Rh", "2e", 0.293, 0.25, 0.5326], ["Rh", "2e", 0.502, 0.25, 0.3313], ["Rh", "2e", 0.5003, 0.25, 0.8324], ["Rh", "2e", 0.7015, 0.25, 0.1358], ["Rh", "2e", 0.8975, 0.25, 0.9323]], "relaxed_in": "r²SCAN", "starting_structure": "a calculated one from the Alexandria database"}, "values": {"mean_charges_e": {"Mo": 0.79, "Cr": 0.81, "Rh": -0.53}, "charges_of_unlike_sites_e": {"Mo1": 0.67, "Mo2": 0.92, "Mo3": 0.77, "Rh1": -0.65, "Rh2": -0.66, "Rh3": -0.5, "Rh4": -0.35, "Rh5": -0.45, "Rh6": -0.57}, "mean_basin_volumes_Å3": {"Mo": 13.1, "Cr": 10.3, "Rh": 15.2}}, "ground_state": {"method": "r²SCAN", "program": "our DFT code", "energy_above_hull_meV_per_atom": 34, "magnetic_order": "antiferromagnetic"}, "notes_on_the_results": {"notes": ["The remaining notes are on the crystal's structure and ground state.", "A non-collinear magnetic order, of which none was calculated, is likely to be lower.", "In its magnetic order, a distortion shifts atoms by up to 0.03 Å, which is averaged out in the structure that is given."]}, "run_times": {"this_property": ["Our DFT code, r²SCAN single point with Bader charges (40 atoms, 180 k-points, spin-polarised): 9.1 min on 16 vCPUs (AMD EPYC)."]}}